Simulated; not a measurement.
{"formula": "HgCd2O2Cl2", "space_group": "C2/m", "property": "electric field gradients and quadrupole couplings", "method": {"name": "r²SCAN", "program": "dft", "known_error": "These runs use's own PAW data, which differ from the ground state's."}, "notes": ["The gradients are for atoms at rest. Vzz is the tensor's principal value of largest size. A coupling is the size of eQVzz/h, for the isotope's tabulated quadrupole moment Q (Stone, IAEA, INDC(NDS)-0833, 2021).", "Spin–orbit coupling is left out, which can move the gradients at and beside Hg. In our tests it moved some heavy elements' by next to nothing, and Bi's in Bi₂Se₃ by over half.", "We haven't compared a gradient at Hg with measurement, so the known error doesn't cover it.", "The remaining notes are on the crystal's structure and ground state.", "The gap of an oxide of Zn, Cd, In or tetravalent Sn in r²SCAN is often half the real one."], "values": {"sites": {"Hg": {"Vzz_1e21_V_per_m2": -67.7, "asymmetry": 0.15, "Vzz_axis": "towards a neighbouring O", "isotope": "201Hg", "quadrupole_coupling_size_MHz": 634, "highest_NQR_line_MHz": 318}, "Cd": {"Vzz_1e21_V_per_m2": 4.58, "asymmetry": 0.32}, "O": {"Vzz_1e21_V_per_m2": 10.5, "asymmetry": 0.2, "isotope": "17O", "quadrupole_coupling_size_MHz": 6.5, "highest_NQR_line_MHz": 1.93}, "Cl": {"Vzz_1e21_V_per_m2": 3.69, "asymmetry": 0.78, "isotope": "35Cl", "quadrupole_coupling_size_MHz": 7.28, "highest_NQR_line_MHz": 3.99}}}, "structure": {"cell": {"a": 12.796, "b": 3.659, "c": 6.335, "beta": 111.12}, "sites": [["Hg", "2a", 0, 0, 0], ["Cd", "4i", 0.2417, 0, 0.7693], ["O", "4i", 0.1625, 0, 0.036], ["Cl", "4i", 0.3772, 0, 0.5284]], "relaxed_in": "r²SCAN", "starting_structure": "a calculated one from the Alexandria database"}, "ground_state": {"method": "r²SCAN", "program": "dft", "energy_above_hull_meV_per_atom": 0, "magnetic_order": "none"}, "run_times": {"this_property": ["r²SCAN single point with electric field gradients (7 atoms, 288 k-points): 21 s on 4 vCPUs (Intel Xeon)."]}}